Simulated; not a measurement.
{"formula": "BaInO3", "space_group": "Pm-3m", "property": "lattice thermal conductivity", "of": {"temperature_K": 300}, "method": {"name": "harmonic phonons by finite displacements in r²SCAN", "program": "Our DFT code for the forces and phonopy 4.13 for the interpolation, with our own scripts for the force constants and sums", "known_error": "In our tests of r²SCAN, 11 of 136 crystals with a measured structure had an imaginary mode, and in 7 crystals whose lowest mode was at 20i to 73i cm⁻¹, VASP's lay within 9 cm⁻¹ of it."}, "notes": ["The electrons are smeared by 0.15 eV, which weakens any anomaly that comes from the Fermi surface.", "The k-points can move a metal's low modes far: in our tests a denser mesh raised one by half in one metal, and made a large imaginary one real in another.", "The spectrum is that of this magnetic state, and weak moments that the real metal lacks could hide an instability.", "The remaining notes are on the crystal's structure and ground state.", "Without a U, r²SCAN can turn an insulating oxide or halide with moments into a metal.", "r²SCAN can give a metal moments that are too large, or that the real one lacks, and can choose the wrong order."], "caution": "Some of these results are doubtful; see the notes after them.", "structure": {"cell": {"a": 4.23}, "sites": [["Ba", "1a", 0, 0, 0], ["In", "1b", 0.5, 0.5, 0.5], ["O", "3c", 0, 0.5, 0.5]], "relaxed_in": "r²SCAN", "starting_structure": "a calculated one from the Materials Project"}, "values": {"conductivity_W_per_m_K": null}, "ground_state": {"method": "r²SCAN", "program": "our DFT code", "energy_above_hull_meV_per_atom": 140, "magnetic_order": "ferromagnetic"}, "notes_on_the_results": {"notes": ["No conductivity was calculated, since the Boltzmann equation needs every phonon to be real.", "There are imaginary modes at 1 of the 5 wavevectors that were calculated. The lowest calculated mode is 28i cm⁻¹ at R. It has 100% of its kinetic energy on O. O moves furthest. So in r²SCAN the crystal would distort at 0 K, but that functional can invent such a mode in a magnetic metal. In our test it gave a stable ferromagnet (hcp Co) a mode of about 250i cm⁻¹ in two codes, where PBEsol has a real one at 266 cm⁻¹.", "The remaining notes are on the crystal's structure and ground state.", "The crystal's relaxation began in space group Amm2 with 10 atoms in the primitive cell, and ended within 0.03 Å of the higher symmetry of space group Pm-3m."]}, "run_times": {"this_property": ["Our DFT code, r²SCAN single point, 2 runs (5 atoms, spin-polarised): 23 s (12×12×12 k-mesh) and 30 s (3,456 k-points) on 4 vCPUs (AMD EPYC).", "Our DFT code, r²SCAN single point, 14 runs (spin-polarised): from 23 s (5 atoms, 12×12×12 k-mesh) to 2.3 min (20 atoms, 432 k-points) on 16 vCPUs (AMD EPYC), summing to 16 min.", "phonopy, phonon spectrum and thermal properties from given force constants (5 atoms): 1 s on 4 vCPUs (AMD EPYC).", "phonopy, phonon density of states from given force constants (5 atoms): 2 s on 4 vCPUs (AMD EPYC).", "Together these used 4.4 vCPU-hours."]}}